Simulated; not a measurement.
{"formula": "Ti2Co", "space_group": "Fd-3m", "property": "surface energy and work function", "of": {"face": "(1 0 0)", "terminations": ["Ti, with 2 Co at 0.30 Å beneath it as cut", "4 Ti, with Ti at 0.71 Å beneath it as cut"]}, "method": {"name": "r²SCAN on a slab", "program": "dft", "known_error": "In our r²SCAN tests on four faces of Fe and Ni, work functions were 0.25 to 1.0 eV too low, and Fe's mean surface energy matched measurement; other magnets' are untested."}, "notes": ["The slab was started in the crystal's magnetic order, and no other was tried at the face.", "The surface stress is rough: in our test on one face of a metal, it went from 0.8 to 1.9 N/m with the mesh and the thickness.", "The moments are sizes, for each element's outermost atoms, however deep those lie. Each is within a sphere whose radius is about 0.4 of its atom's shortest bond, so a change in that bond at the face changes the value by that alone.", "The cut breaks 31.9 Ti–Ti (2.89 to 2.97 Å), 25.6 Ti–Co (2.47 to 2.87 Å) and 6.4 Co–Co (2.85 Å) bonds per nm², for the two new faces together.", "The slab's two sides differ, so its energy and stress are their means, and any pair of numbers is in the order of the terminations.", "The slab is bare and stoichiometric. A learned potential (PET-OMat) chose its cut and starting positions, from which r²SCAN relaxed it, with its middle held. A reconstruction may have been missed, and no other thickness was tried.", "The remaining notes are on the crystal's structure and ground state.", "r²SCAN puts the magnetic metals Cr, Fe and Co too low in energy beside many of their compounds, so one that has been made can seem unstable, most of all where that element is among its competing phases."], "caution": "Some of these results are doubtful; see the notes after them.", "values": {"mean_surface_energy_J_per_m2": 2.26, "work_function_eV": [3.72, 3.57], "mean_tensile_surface_stress_averaged_over_directions_N_per_m": 2.0, "outer_atoms_move_out_from_slab_middle_A": [{"Ti": -0.22}, {"Ti": -0.13}], "moment_within_spheres_of_topmost_atoms_μB": [{"Co": 0.66}, {"Co": 0.59}], "their_moment_within_spheres_in_the_crystal_μB": [{"Co": 0.83}, {"Co": 0.83}]}, "structure": {"origin_choice": 2, "cell": {"a": 11.191}, "sites": [["Ti", "16c", 0, 0, 0], ["Ti", "48f", 0.4381, 0.125, 0.125], ["Co", "32e", 0.215, 0.215, 0.215]], "relaxed_in": "r²SCAN", "starting_structure": "a calculated one from the Materials Project", "slab": {"atoms": 48, "thickness_A": 11.2, "surface_cell": {"a": 7.91, "b": 7.91, "gamma": 90.0}}}, "ground_state": {"method": "r²SCAN", "program": "dft", "energy_above_hull_meV_per_atom": 65, "magnetic_order": "antiferromagnetic"}, "notes_on_the_results": {"notes": ["Another cut of this face, which the learned potential puts about as low or lower, wasn't calculated to the end or failed a check.", "The remaining notes are on the crystal's structure and ground state.", "Another structure of this formula, one built by analogy with a form of Ti₂Rh, in space group I4/mmm, lies 51 meV per atom below the crystal.", "DFT often gives a metal weak moments that the real one lacks, so this one's may not be real."]}, "run_times": {"this_property": ["The learned potential PET-OMat, first guess at the structure, which DFT may not use (24 atoms): 8 s on 4 vCPUs (AMD EPYC).", "The learned potential PET-OMat, screening and relaxations of candidate slabs, 3 runs (at most 96 atoms): from 97 s (1 face) to 2.9 min (5 faces) on 16 vCPUs, summing to 6.5 min.", "r²SCAN relaxation in a fixed cell, with its SCF unconverged, 6 runs (spin-polarised, cell with vacuum): from 9.4 min (48 atoms, 25 k-points) to 7.4 h (96 atoms, 15 k-points) on 16 vCPUs (AMD EPYC), summing to 23 h.", "r²SCAN relaxation in a fixed cell (48 atoms, 25 k-points, spin-polarised, cell with vacuum, 6 steps): 47 min on 32 vCPUs (AMD EPYC).", "r²SCAN relaxation in a fixed cell, 2 runs (spin-polarised, cell with vacuum, 7 steps): 28 min (48 atoms, 25 k-points) and 2.7 h (72 atoms, 20 k-points) on 16 vCPUs (AMD EPYC).", "r²SCAN single point, 6 runs (spin-polarised): from 11 min (24 atoms, 539 k-points) to 2.1 h (72 atoms, 35 k-points, cell with vacuum) on 16 vCPUs, summing to 4.2 h.", "r²SCAN relaxation in a fixed cell, out of memory, 3 runs (spin-polarised, cell with vacuum): from 4 s (96 atoms, 15 k-points) to 4 s (72 atoms, 20 k-points) on 32 vCPUs (AMD EPYC), summing to 12 s.", "r²SCAN relaxation in a fixed cell, unfinished (96 atoms, 15 k-points, spin-polarised, cell with vacuum): 5.0 h on 16 vCPUs (AMD EPYC).", "Together these used 593 vCPU-hours.", "These runs were for 6 cuts of its faces together."]}}